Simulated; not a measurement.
{"formula": "Cu2Ge3O8", "space_group": "C2/m", "property": "lattice thermal conductivity", "of": {"temperature_K": 600}, "method": {"name": "the phonons' Boltzmann equation with three-phonon, four-phonon and isotope scattering but none by spins, and wave-like tunnelling between branches, on forces from r²SCAN", "program": "The DFT code, phono3py 4.13 and FourPhonon 1.3, with our own scripts for the force constants", "known_error": "In our test of r²SCAN near 300 K on 7 crystals with such strongly damped phonons, it was typically a factor of 1.4 from the measured value, and mostly too low. None of those was a metal or a magnet, or held hydrogen."}, "notes": ["The crystal is taken as perfectly ordered, and any mixing of its elements on one kind of site, as in a solid solution, would usually lower the conductivity, and greatly if their masses differ widely.", "The conductivity is a mean over directions, for the perfect lattice as it is at 0 K, whether or not that survives to this temperature.", "The force constants were fitted to the forces in 54 randomly displaced supercells, with Born charges found by perturbation theory with PBEsol+U, on the crystal as relaxed in that, with a U of 7 eV on Cu.", "The strongest bonds set the cubic forces' share, which says little of a loosely held atom.", "The carriers' medians are weighted by the heat that each mode carries, and that of the free path needn't be the product of the other two. These medians follow whichever modes still carry the heat, so more scattering can raise them.", "Branches are counted from the lowest at each wavevector.", "The phonons' mesh has 630 wavevectors, and a listed mode's share of the heat is that of all its equivalent wavevectors together. The modes nearest Γ also stand for the longer waves that the mesh misses, so their shares, and those of the lowest frequencies, depend on the mesh.", "Tunnelling between branches is in the conductivity, and is left out of the shares of the heat and of the medians.", "The grains' walls are taken to scatter every phonon. The values by axis within one grain have the bulk crystal's tunnelling.", "An element's sites are numbered in the order in which the structure lists them.", "The heat capacity and the diffusivity too are the vibrations' alone.", "Wavevectors q are in the reciprocal axes of the conventional cell.", "The remaining notes are on the crystal's structure and ground state.", "r²SCAN can choose the wrong magnetic order, or give one to a crystal that really has none."], "caution": "Some of these results are doubtful; see the notes after them.", "values": {"conductivity_W_per_m_K": 5.2, "conductivity_by_axis_W_per_m_K": {"a": 4.3, "b": 5.9, "c": 5.4}, "isotopically_pure_conductivity_W_per_m_K": 5.3, "conductivity_in_100_nm_grains_W_per_m_K": 4.0, "conductivity_by_axis_within_one_100_nm_grain_W_per_m_K": {"a": 3.1, "b": 4.7, "c": 4.1}, "frequency_below_which_heat_is_carried_in_100_nm_grains_cm-1": {"50%": 85, "90%": 320}, "percent_of_heat_by_the_lowest_three_branches_in_100_nm_grains": 74, "lattice_thermal_diffusivity_mm2_per_s": 1.4, "isochoric_heat_capacity_MJ_per_m3_K": 3.67, "heat_carriers": {"median_free_path_nm": 24, "median_speed_km_per_s": 3.7, "median_lifetime_ps": 6.0, "percent_of_heat_capacity_that_carries_half_the_heat": 0.52}, "frequency_below_which_heat_is_carried_cm-1": {"50%": 76, "90%": 229}, "percent_of_heat_by_frequency_cm-1": {"0 to 50": 26, "50 to 100": 46, "100 to 150": 12, "150 to 200": 5, "200 to 250": 3, "250 to 300": 1, "300 to 350": 2, "350 to 400": 2, "over 400": 4}, "percent_of_heat_by_branch": {"1": 26, "2": 29, "3": 27, "4": 1, "5": 1, "6": 1, "7 to 39": 15}, "modes_that_carry_the_most_heat": [{"branch": 3, "at": "q = (0, 1/7, 0)", "equivalent_wavevectors": 2, "frequency_cm-1": 70, "speed_km_per_s": 7.9, "lifetime_ps": 14, "percent_of_heat": 4.0}, {"branch": 3, "at": "q = (1/5, 0, 0)", "equivalent_wavevectors": 2, "frequency_cm-1": 45, "speed_km_per_s": 6.5, "lifetime_ps": 25, "percent_of_heat": 3.5}, {"branch": 3, "at": "q = (0, 0, 1/9)", "equivalent_wavevectors": 2, "frequency_cm-1": 54, "speed_km_per_s": 7.1, "lifetime_ps": 15, "percent_of_heat": 2.8}, {"branch": 2, "at": "q = (1/5, 0, −1/9)", "equivalent_wavevectors": 2, "frequency_cm-1": 32, "speed_km_per_s": 4.5, "lifetime_ps": 35, "percent_of_heat": 2.5}, {"branch": 3, "at": "q = (0, 1/7, 1/9)", "equivalent_wavevectors": 4, "frequency_cm-1": 84, "speed_km_per_s": 7.1, "lifetime_ps": 6.3, "percent_of_heat": 2.2}, {"branch": 3, "at": "q = (1/5, 1/7, 0)", "equivalent_wavevectors": 4, "frequency_cm-1": 76, "speed_km_per_s": 7.3, "lifetime_ps": 5.7, "percent_of_heat": 2.2}, {"branch": 1, "at": "q = (0, 0, 1/9)", "equivalent_wavevectors": 2, "frequency_cm-1": 27, "speed_km_per_s": 4.4, "lifetime_ps": 28, "percent_of_heat": 2.1}, {"branch": 3, "at": "q = (1/5, 1/7, −1/9)", "equivalent_wavevectors": 4, "frequency_cm-1": 85, "speed_km_per_s": 6.7, "lifetime_ps": 7.0, "percent_of_heat": 2.0}], "heat_capacity_weighted_anharmonic_linewidth_percent_of_frequency": 4.1, "cubic_forces_at_classical_thermal_displacements_percent_of_harmonic": 19, "four_phonon_percent_of_heat_carrying_phonons_scattering": 7, "tunnelling_percent_of_conductivity": 13}, "structure": {"cell": {"a": 9.783, "b": 5.63, "c": 4.956, "beta": 101.15}, "sites": [["Cu", "4i", 0.2806, 0, 0.9314], ["Ge", "2a", 0, 0, 0], ["Ge", "4h", 0, 0.2616, 0.5], ["O", "4i", 0.0962, 0, 0.3633], ["O", "4i", 0.3954, 0, 0.6084], ["O", "8j", 0.1169, 0.2269, 0.868]], "relaxed_in": "r²SCAN", "starting_structure": "a calculated one from the Alexandria database"}, "ground_state": {"method": "r²SCAN", "program": "dft", "energy_above_hull_meV_per_atom": 81, "magnetic_order": "antiferromagnetic"}, "notes_on_the_results": {"notes": ["The forces are those of the antiferromagnetic state that was calculated, at 0 K. Its spins then have less symmetry than the crystal, so the fit averages the force constants over their domains, and misses the harmonic forces by 0.5%. Heat that the spins carry is left out, and so is their scattering of phonons. That scattering would lower the lattice's part, above all where the spins are disordered. In our test at 300 K, MnF₂, MnO and MnTe, and NiO and Fe₂O₃ with a U, came out at 0.7 to 1.4 times their measured conductivities, but Cr₂O₃ at 3.4 times.", "The conductivity would be 7% higher without four-phonon scattering, and unchanged in the relaxation-time approximation.", "Our own correction for the longest sound waves, which phono3py's mesh samples poorly, gives 14% of the conductivity.", "Tunnelling isn't calculated again for the mean values without four-phonon scattering, with one isotope of each element and in grains, but is held at 0.66 W/(m K).", "By the fitted force constants, the lowest optical mode at Γ is 150 cm⁻¹, moving the atoms mostly along c, with 98% of its kinetic energy on Cu; and the lowest mode of the waves that double the cell, at the zone-boundary point q = (1, 0, 0), is 71 cm⁻¹, moving the atoms mostly along c, with 58% of its kinetic energy on Ge (38% on Ge2 and 20% on Ge1), 28% on O (12% on O3) and 14% on Cu.", "At 600 K its phonons are strongly damped. Heat then also shifts their frequencies, which is left out, and can change the value by a third or more.", "A separate calculation of its harmonic spectrum, by frozen waves, found no imaginary mode at its own wavevectors.", "The remaining notes are on the crystal's structure and ground state.", "Without a U, the gap in r²SCAN of a compound with moments on an open d shell can be several times too narrow."]}, "run_times": {"this_property": ["Drawing of randomly displaced supercells: 4 s on 4 vCPUs (AMD EPYC).", "r²SCAN single point, 58 runs (spin-polarised): from 29 s (78 atoms, 2×2×2 k-mesh) to 5.0 min (130 atoms, 12 k-points) on 16 vCPUs, summing to 83 min.", "PBEsol+U single point, 2 runs (26 atoms, 32 k-points, spin-polarised): 22 to 23 s each on 4 vCPUs (AMD EPYC).", "PBEsol+U single point (26 atoms, 160 k-points, spin-polarised): 40 s on 16 vCPUs (AMD EPYC).", "PBEsol+U search for the lowest filling of the orbitals (26 atoms, 12 k-points, spin-polarised, light settings): 58 s on 4 vCPUs (AMD EPYC).", "PBEsol+U relaxation (26 atoms, 32 k-points, spin-polarised, 6 steps): 34 s on 16 vCPUs (Intel Xeon).", "PBEsol+U single point with band energies, 2 runs (26 atoms, 160 k-points, spin-polarised): 37 s (bands at 53 k-points) and 76 s (bands at 155 k-points) on 16 vCPUs (AMD EPYC).", "PBEsol+U DFPT permittivity and Born charges with their ground state (26 atoms, 60 k-points, 144-point k-mesh for the field's response in a reduced basis, spin-polarised): 17 min on 16 vCPUs (AMD EPYC).", "phono3py and FourPhonon, phonon Boltzmann transport with three-phonon scattering and randomly sampled four-phonon processes, after a fit of force constants to given forces (13 atoms, 630 three-phonon q-points): 6.8 min on 16 vCPUs (Intel Xeon).", "Together these used 29 vCPU-hours."]}}